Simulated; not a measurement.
{"formula": "La3Co2Ge4", "space_group": "C2/m", "property": "electric field gradients and quadrupole couplings", "method": {"name": "r²SCAN", "program": "dft", "known_error": "In our tests on 74 crystals, none a known magnet or with a U, 83 quadrupole couplings lay typically 10% from the measured ones, but small ones can be far off, and in four salts with nearly degenerate d orbitals Fe's Mössbauer splittings were mostly 1.6 to 3 times too large."}, "notes": ["The gradients are for atoms at rest. Vzz is the tensor's principal value of largest size. A coupling is the size of eQVzz/h, for the isotope's tabulated quadrupole moment Q (Stone, IAEA, INDC(NDS)-0833, 2021). A site's number counts its element's sites in the structure's order.", "At La1, La2, Ge1 and Ge2, a coarser mesh of k-points may change the gradient by up to a quarter, or by 0.04 × 10²¹ V/m² where it is small.", "The gradients are those of the magnetic state, whose order, uneven filling of the orbitals or slight distortion can give a site a gradient or an asymmetry that the structure's symmetry forbids. Where it makes a site's atoms differ, the largest is given. An NQR line leaves out the hyperfine field of that order, which would split it.", "The remaining notes are on the crystal's structure and ground state.", "r²SCAN puts the magnetic metals Cr, Fe and Co too low in energy beside many of their compounds, so one that has been made can seem unstable, most of all where that element is among its competing phases.", "r²SCAN can give a metal moments that are too large, or that the real one lacks, and can choose the wrong order."], "caution": "Some of these results are doubtful; see the notes after them.", "values": {"sites": {"La1": {"Vzz_1e21_V_per_m2": 3.27, "asymmetry": 0.75, "isotope": "139La", "quadrupole_coupling_size_MHz": 16.3, "highest_NQR_line_MHz": 3.27}, "La2": {"Vzz_1e21_V_per_m2": 13.0, "asymmetry": 0.13, "isotope": "139La", "quadrupole_coupling_size_MHz": 64.8, "highest_NQR_line_MHz": 13.9}, "Co": {"Vzz_1e21_V_per_m2": -4.02, "asymmetry": 0.97, "Vzz_axis": "at 74° to its shortest bond (to Ge)", "isotope": "59Co", "quadrupole_coupling_size_MHz": 40.8, "highest_NQR_line_MHz": 7.86}, "Ge1": {"Vzz_1e21_V_per_m2": 6.16, "asymmetry": 0.96, "isotope": "73Ge", "quadrupole_coupling_size_MHz": 29.2, "highest_NQR_line_MHz": 4.48}, "Ge2": {"Vzz_1e21_V_per_m2": -13.2, "asymmetry": 0.35, "isotope": "73Ge", "quadrupole_coupling_size_MHz": 62.3, "highest_NQR_line_MHz": 10.3}}}, "structure": {"cell": {"a": 11.51, "b": 4.247, "c": 8.381, "beta": 108.71}, "sites": [["La", "2a", 0, 0, 0], ["La", "4i", 0.3855, 0, 0.3177], ["Co", "4i", 0.302, 0, 0.6392], ["Ge", "4i", 0.1169, 0, 0.3946], ["Ge", "4i", 0.2844, 0, 0.9208]], "relaxed_in": "r²SCAN", "starting_structure": "a calculated one from the Alexandria database"}, "ground_state": {"method": "r²SCAN", "program": "dft", "energy_above_hull_meV_per_atom": 34, "magnetic_order": "antiferromagnetic"}, "notes_on_the_results": {"notes": ["By Löwdin's projections, Co's d orbitals hold 7.83 electrons, and dxy + dx²−y² − (dxz + dyz)/2 − dz² is −0.17, with z along the axis of Vzz. These counts move charge from anions to cations, so they compare only between sites with like neighbours, and to about 0.03 electron. A positive imbalance makes Vzz more positive, but uneven p orbitals, which aren't counted, often outweigh it.", "Where the asymmetry is near 1, Vzz's sign and axis say little.", "The remaining notes are on the crystal's structure and ground state.", "A non-collinear magnetic order, of which none was calculated, is likely to be lower.", "In its magnetic order, a distortion strains the crystal by up to 0.3% and shifts atoms by up to 0.02 Å, which is averaged out in the structure that is given."]}, "run_times": {"this_property": ["r²SCAN single point with electric field gradients, 2 runs (18 atoms, spin-polarised): 1.8 min (240 k-points) and 5.1 min (540 k-points) on 16 vCPUs (AMD EPYC).", "r²SCAN single point (18 atoms, 288 k-points, spin-polarised): 3.0 min on 16 vCPUs (AMD EPYC).", "Together these used 2.6 vCPU-hours."]}}